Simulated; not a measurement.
{"material": "amorphous SiO₂/largely crystalline HfO₂ with an oxide layer of 50% Ac and 50% Zr", "family": "dipole layers between amorphous silica and largely crystalline hafnia", "design": {"dopant": "Zr", "codopant": "Ac", "share": 50}, "added_cations_1e14_per_cm2": {"Ac": 3.63, "Zr": 3.63}, "method": "Learned potentials made this structure. NEP89 quenched the two films, and PET-MAD relaxed them, and then, with every mass set to 25 u, melted the middle of the stack at 5000 K, held it at 3200 K for 4.5 ps, cooled it to 1400 K in 9 ps and then to 100 K, and relaxed it. r²SCAN at 500 eV (PAW, Γ point, dipole correction) then relaxed it for up to 12 steps, towards 0.12 eV/Å. Atoms tagged 0 stayed where the potentials put them, and those tagged 2 moved as one body. The undoped stacks' and crystalline oxides' values were calculated beforehand in the DFT code, with the same PAW files. A threshold shift is the vacuum step of a blank, which is the same stack with a layer of HfO₂, less this stack's.", "check_against_measurements": "This method missed its check: for six elements, differences between mean shifts were 0.32 V off, where 0.25 was allowed and predicting no change gives 0.44. That supports a large change's direction, and not its size. The other quantities are unchecked. No measured shift was compared for Ac. No measured shift was compared for Zr.", "limits": "There is no silicon channel, gate metal or fixed charge, and the layer was put at the interface by hand. The potentials have no explicit long-range electrostatics. PET-MAD's energies favour large dipoles more than r²SCAN's do, so it probably exaggerates differences between layers. The slab's free faces can set its gap. The melt's height is fixed by an assumed volume for each oxide, which the added thickness mostly repeats.", "note": "This is one small glass. Its step scatters from glass to glass by 0.6 to 1.2 V, depending on the layer, so only the mean of many is a prediction. A state's shares are as the DFT code divides it among the atoms, and another division would give other shares.", "zero_of_the_shifts": "The blank only adds HfO₂ to HfO₂, which should shift nothing, yet its vacuum step lies 0.26 ± 0.05 V from that of the stack with no layer, for an unknown cause. So the zero of these shifts is unsure by about that much, and those from the blank were mostly more negative than the measured ones.", "threshold_shift_of_all_cells_V": {"mean": -0.488, "standard_error": 0.071, "cells": 126, "mean_from_the_stack_with_no_layer": -0.225}, "r2SCAN": {"vacuum_step_hafnia_less_silica_eV": -1.177, "slab_gap_eV": 4.155, "highest_filled_state_shares": {"Si": 0.01, "O": 0.95, "Hf": 0.03, "Zr": 0.01, "Ac": 0.0}, "lowest_empty_state_shares": {"Si": 0.01, "O": 0.39, "Hf": 0.03, "Zr": 0.48, "Ac": 0.09}, "threshold_shift_V": 0.326, "largest_force_left_eV_per_angstrom": 0.069, "dopants": {"Ac": {"effective_coordination_number": 6.06, "oxygen_bond_angstrom": 2.581, "share_of_its_oxygens_on_Si": 0.15, "share_of_its_oxygens_on_Hf": 0.65}, "Zr": {"effective_coordination_number": 5.09, "oxygen_bond_angstrom": 2.078, "share_of_its_oxygens_on_Si": 0.35, "share_of_its_oxygens_on_Hf": 0.45}}, "Si_O_Si_bridges": 44, "oxygens_on_one_Si": 8, "O_O_bonds": 0}, "structure_from_the_learned_potentials": {"cell_angstrom": [10.5, 10.5, 30.0], "elements": "Si O Si O O O O O O Si O O O O Si Si O Si O Si O O O O Si O Si Si O O Si O O Si Si Si O O O Si O Si O O O Si Si Si Si O O O O O O O O O O O Si Si O O Si O O Si O O O O O O O Hf Hf O O Hf O O O Hf O O Hf O Hf O O Hf O Hf O O Hf Hf O O Hf O O Hf O O O O Hf Hf Hf O O O O O Hf O Hf O O O O O O O O Hf Hf O O O Hf Hf Hf O O O O O O Hf Hf O O O O Zr Zr Zr Ac Ac Zr Ac O O O O O O O O Ac O O O", "tags": "0001010000110101000111100111100111110110010100100001100100011101111000111121211111212121212121111122121121212222111221222221121112212212122212221111111111111111111111", "positions_angstrom": [[9.522, 5.212, 6.692], [1.116, 10.161, 7.903], [8.882, 2.516, 6.686], [8.432, 0.365, 16.792], [2.77, 6.05, 5.86], [8.556, 1.23, 10.723], [8.828, 3.955, 5.909], [6.67, 3.954, 9.258], [2.35, 8.626, 5.978], [1.227, 9.735, 6.313], [9.941, 5.279, 12.628], [10.139, 3.96, 14.67], [7.623, 1.512, 6.419], [4.19, 8.431, 10.222], [9.323, 7.994, 6.632], [3.418, 4.396, 9.48], [2.025, 3.406, 5.598], [4.542, 7.228, 9.143], [2.175, 1.933, 7.648], [3.175, 0.396, 13.009], [9.661, 9.4, 10.172], [2.871, 1.876, 12.357], [2.51, 0.149, 14.482], [5.944, 7.46, 8.324], [6.15, 8.318, 6.944], [2.641, 9.697, 12.032], [9.212, 5.832, 11.236], [10.499, 8.129, 9.628], [2.826, 0.291, 9.736], [8.635, 5.38, 8.06], [1.447, 2.0, 6.191], [6.276, 8.511, 13.089], [6.3, 2.268, 11.236], [6.176, 10.049, 13.533], [9.837, 3.68, 13.101], [2.086, 3.287, 12.133], [1.71, 0.561, 5.47], [4.306, 3.074, 9.69], [6.829, 7.162, 15.706], [3.375, 7.465, 6.428], [9.518, 6.581, 5.85], [7.666, 1.729, 11.947], [7.717, 8.217, 6.524], [4.277, 5.76, 9.795], [3.365, 7.484, 8.054], [2.111, 4.739, 6.574], [3.056, 4.335, 14.917], [8.258, 4.146, 9.035], [6.875, 0.624, 7.585], [3.033, 4.495, 7.869], [9.944, 7.774, 8.138], [4.779, 0.254, 13.115], [0.506, 2.914, 12.283], [5.924, 9.937, 7.037], [8.842, 2.826, 8.283], [0.202, 1.225, 9.468], [4.935, 7.755, 5.973], [0.576, 4.932, 7.072], [10.242, 9.147, 5.944], [10.246, 6.797, 10.5], [9.268, 0.359, 9.589], [5.836, 2.65, 9.72], [5.98, 1.523, 8.577], [1.566, 8.428, 9.936], [2.821, 9.3, 10.464], [8.995, 4.429, 10.437], [7.855, 6.55, 11.637], [1.67, 0.915, 8.801], [10.326, 1.927, 6.314], [8.086, 10.448, 8.43], [2.316, 4.083, 10.693], [1.945, 5.132, 15.852], [6.824, 1.188, 18.679], [8.325, 1.029, 20.803], [1.355, 4.674, 24.525], [1.191, 10.407, 18.914], [8.36, 6.119, 22.995], [8.366, 6.375, 20.943], [8.387, 8.942, 20.568], [10.122, 7.751, 20.361], [0.722, 1.244, 16.252], [1.337, 1.058, 20.812], [6.603, 2.283, 22.519], [10.118, 2.517, 20.411], [1.348, 2.23, 24.463], [6.34, 3.965, 19.355], [3.104, 3.526, 24.102], [7.863, 5.068, 17.209], [6.605, 3.533, 24.106], [4.897, 8.93, 20.287], [4.858, 9.924, 24.522], [2.95, 2.381, 20.318], [10.102, 7.526, 22.504], [4.924, 5.393, 19.0], [1.29, 3.604, 20.435], [9.672, 6.483, 18.868], [8.418, 10.333, 18.972], [3.235, 7.863, 20.469], [6.608, 10.253, 22.709], [8.361, 9.931, 24.52], [6.673, 2.266, 20.402], [3.108, 4.997, 22.71], [6.384, 10.061, 15.121], [6.632, 7.937, 20.406], [10.105, 10.252, 22.698], [9.468, 7.683, 13.952], [3.103, 2.276, 22.514], [1.533, 8.956, 20.253], [4.858, 0.867, 23.0], [10.108, 8.78, 24.088], [1.356, 0.864, 22.987], [10.097, 2.28, 22.508], [2.028, 9.563, 17.213], [7.187, 8.843, 18.258], [6.772, 6.516, 18.972], [8.356, 2.238, 24.471], [4.858, 6.115, 22.998], [9.916, 6.935, 16.331], [3.109, 8.778, 24.092], [6.618, 7.531, 22.513], [3.112, 7.524, 22.509], [3.11, 10.249, 22.701], [4.852, 4.676, 24.53], [8.381, 3.551, 20.782], [4.851, 6.372, 20.841], [1.358, 7.483, 24.457], [4.809, 1.572, 20.801], [6.274, 4.796, 15.732], [8.236, 4.995, 19.396], [8.368, 7.487, 24.47], [6.607, 5.004, 22.716], [3.298, 6.963, 18.66], [8.356, 0.871, 22.993], [1.357, 6.11, 22.991], [6.403, 0.829, 16.651], [4.851, 2.233, 24.475], [3.53, 4.009, 19.239], [4.863, 7.484, 24.468], [8.357, 4.681, 24.527], [10.107, 4.997, 22.706], [6.636, 2.73, 16.056], [6.613, 8.781, 24.098], [10.103, 3.527, 24.098], [1.359, 9.924, 24.512], [7.379, 5.173, 14.174], [4.975, 5.748, 17.084], [2.541, 1.459, 18.519], [2.762, 1.146, 16.397], [8.028, 7.176, 17.246], [7.594, 7.071, 13.571], [9.309, 2.689, 16.577], [0.186, 9.491, 15.462], [0.35, 6.224, 14.754], [1.39, 5.22, 18.569], [4.508, 5.001, 14.717], [1.712, 7.663, 14.945], [10.069, 9.109, 18.581], [7.369, 0.491, 12.928], [9.819, 3.806, 18.685], [3.265, 2.871, 15.599], [2.394, 4.288, 13.394], [10.062, 1.182, 18.858], [3.881, 8.057, 16.369], [1.327, 6.477, 20.764], [4.5, 0.136, 16.825], [8.47, 2.841, 12.841]]}, "structure_after_r2SCAN": {"cell_angstrom": [10.5, 10.5, 30.0], "elements": "Si O Si O O O O O O Si O O O O Si Si O Si O Si O O O O Si O Si Si O O Si O O Si Si Si O O O Si O Si O O O Si Si Si Si O O O O O O O O O O O Si Si O O Si O O Si O O O O O O O Hf Hf O O Hf O O O Hf O O Hf O Hf O O Hf O Hf O O Hf Hf O O Hf O O Hf O O O O Hf Hf Hf O O O O O Hf O Hf O O O O O O O O Hf Hf O O O Hf Hf Hf O O O O O O Hf Hf O O O O Zr Zr Zr Ac Ac Zr Ac O O O O O O O O Ac O O O", "tags": "0001010000110101000111100111100111110110010100100001100100011101111000111121211111212121212121111122121121212222111221222221121112212212122212221111111111111111111111", "positions_angstrom": [[9.522, 5.212, 6.692], [1.116, 10.161, 7.903], [8.882, 2.516, 6.686], [8.034, 0.413, 16.631], [2.77, 6.05, 5.86], [8.532, 1.233, 10.733], [8.828, 3.955, 5.909], [6.67, 3.954, 9.258], [2.35, 8.626, 5.978], [1.227, 9.735, 6.313], [9.723, 5.34, 12.612], [9.989, 4.037, 14.615], [7.623, 1.512, 6.419], [4.185, 8.428, 10.214], [9.323, 7.994, 6.632], [3.389, 4.414, 9.469], [2.025, 3.406, 5.598], [4.542, 7.228, 9.143], [2.175, 1.933, 7.648], [2.994, 0.497, 12.891], [9.661, 9.414, 10.18], [2.671, 1.942, 12.184], [2.231, 0.297, 14.303], [5.944, 7.46, 8.324], [6.15, 8.318, 6.944], [2.577, 9.713, 11.971], [9.08, 5.888, 11.18], [10.482, 8.134, 9.634], [2.848, 0.269, 9.684], [8.635, 5.38, 8.06], [1.447, 2.0, 6.191], [5.923, 8.571, 12.876], [6.244, 2.266, 11.207], [5.932, 10.083, 13.414], [9.682, 3.722, 13.056], [1.888, 3.351, 12.01], [1.71, 0.561, 5.47], [4.275, 3.094, 9.687], [6.519, 7.173, 15.477], [3.375, 7.465, 6.428], [9.518, 6.581, 5.85], [7.58, 1.703, 11.93], [7.717, 8.217, 6.524], [4.267, 5.764, 9.793], [3.365, 7.484, 8.054], [2.111, 4.739, 6.574], [2.771, 4.474, 14.768], [8.258, 4.146, 9.035], [6.875, 0.624, 7.585], [3.033, 4.495, 7.869], [9.944, 7.774, 8.138], [4.603, 0.439, 13.04], [0.306, 2.986, 12.155], [5.924, 9.937, 7.037], [8.842, 2.826, 8.283], [0.202, 1.226, 9.472], [4.935, 7.755, 5.973], [0.576, 4.932, 7.072], [10.242, 9.147, 5.944], [10.194, 6.824, 10.524], [9.259, 0.368, 9.6], [5.805, 2.666, 9.701], [5.98, 1.523, 8.577], [1.558, 8.404, 9.904], [2.809, 9.288, 10.428], [8.972, 4.444, 10.433], [7.686, 6.591, 11.433], [1.67, 0.915, 8.801], [10.326, 1.927, 6.314], [8.086, 10.448, 8.43], [2.203, 4.126, 10.583], [1.772, 5.466, 15.64], [6.388, 1.252, 18.473], [7.882, 1.121, 20.599], [0.897, 4.785, 24.311], [0.769, 10.494, 18.696], [7.902, 6.23, 22.781], [7.886, 6.468, 20.737], [7.959, 9.034, 20.387], [9.694, 7.862, 20.149], [0.323, 1.31, 16.081], [0.886, 1.144, 20.606], [6.145, 2.394, 22.305], [9.67, 2.602, 20.208], [0.89, 2.342, 24.248], [5.893, 4.036, 19.152], [2.646, 3.638, 23.887], [7.487, 5.126, 17.02], [6.147, 3.644, 23.892], [4.466, 9.0, 20.084], [4.4, 10.036, 24.308], [2.51, 2.462, 20.104], [9.644, 7.637, 22.29], [4.482, 5.466, 18.764], [0.85, 3.68, 20.245], [9.212, 6.581, 18.683], [7.994, 10.417, 18.779], [2.818, 7.93, 20.246], [6.15, 10.364, 22.494], [7.903, 10.042, 24.306], [6.219, 2.342, 20.185], [2.65, 5.108, 22.496], [6.108, 10.03, 14.998], [6.211, 8.009, 20.177], [9.646, 10.364, 22.484], [9.069, 7.737, 13.77], [2.645, 2.387, 22.3], [1.128, 9.042, 20.023], [4.4, 0.979, 22.786], [9.65, 8.891, 23.874], [0.898, 0.976, 22.773], [9.639, 2.391, 22.294], [1.61, 9.64, 17.007], [6.803, 8.884, 18.084], [6.327, 6.58, 18.746], [7.898, 2.349, 24.257], [4.4, 6.227, 22.784], [9.58, 7.026, 16.167], [2.651, 8.89, 23.878], [6.16, 7.642, 22.299], [2.654, 7.636, 22.295], [2.652, 10.36, 22.487], [4.394, 4.788, 24.316], [7.918, 3.63, 20.601], [4.401, 6.445, 20.627], [0.899, 7.594, 24.243], [4.362, 1.654, 20.61], [5.96, 4.852, 15.517], [7.775, 5.064, 19.215], [7.91, 7.598, 24.256], [6.149, 5.115, 22.502], [2.873, 6.995, 18.439], [7.898, 0.983, 22.779], [0.899, 6.222, 22.777], [5.99, 0.89, 16.454], [4.393, 2.345, 24.261], [3.094, 4.081, 19.039], [4.405, 7.595, 24.254], [7.899, 4.793, 24.312], [9.649, 5.109, 22.492], [6.267, 2.782, 15.844], [6.155, 8.892, 23.884], [9.645, 3.638, 23.883], [0.901, 10.036, 24.298], [7.065, 5.194, 13.936], [4.619, 5.778, 16.852], [2.138, 1.518, 18.327], [2.372, 1.226, 16.201], [7.656, 7.232, 17.063], [7.234, 7.105, 13.366], [8.9, 2.744, 16.424], [-0.315, 9.605, 15.31], [0.012, 6.346, 14.571], [0.935, 5.294, 18.389], [4.239, 5.055, 14.469], [1.281, 7.852, 14.647], [9.648, 9.2, 18.393], [7.221, 0.442, 12.857], [9.368, 3.886, 18.531], [2.841, 3.041, 15.528], [2.119, 4.374, 13.252], [9.631, 1.274, 18.651], [3.342, 7.982, 16.083], [0.872, 6.575, 20.56], [4.107, 0.254, 16.586], [8.35, 2.8, 12.874]]}, "run_times": ["melt and quench of 2 cells with the learned potential PET-MAD, 64 runs (166 atoms): 3,029 to 5,940 s each on 4 vCPUs (AMD EPYC, Intel Xeon).", "r²SCAN relaxation, 128 runs (166 atoms): 300 to 3,095 s each on 16 vCPUs (AMD EPYC, Intel Xeon).", "HSE06 single point, 4 runs (166 atoms): 790 to 1,558 s each on 16 vCPUs (AMD EPYC, Intel Xeon)."]}